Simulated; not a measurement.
{"series": "Loss of I from GaIₙ as a radical, in the gas", "what_changes": "the number of ligands, n", "about": "These values are gathered from the members' own records, and the series may have further members that aren't given here. A pair of members is compared in the methods that have both. The methods disagree on it if two put it in opposite orders, each by more than any stated margin, and it's otherwise too close to tell if one is within that margin. Signs are counted likewise. A percentage is null where the mean size is within the margin. Agreement between methods doesn't show that they're right.", "quantities": [{"quantity": "the reaction's enthalpy at 298 K, in kJ/mol", "methods_and_checks": ["Single points, in Gaussian bases, on PBE0-D3(BJ) structures, with shared vibrational and spin–orbit terms. CCSD(T) is in a triple-zeta basis, with MP2's correction to quadruple zeta. A member may never have been made. The check that follows covers only the members that are marked as within it. On 36 measured main-group bond enthalpies (nearly all to H, halogens or alkyls, and none of them to Ga or In), ωB97M-V is off by a mean of 10 kJ/mol (3.1%), and passes the marks that were set beforehand."], "members": [{"member": "GaI3", "ωB97M-V": 253.1, "PBE0-D3(BJ)": 262.1, "r²SCAN-D4": 257.5, "ωB97M(2)": 272.7, "CCSD(T)": 272.1}, {"member": "GaI2", "ωB97M-V": 86.3, "PBE0-D3(BJ)": 112.2, "r²SCAN-D4": 120.2, "ωB97M(2)": 97.2, "CCSD(T)": 89.3}, {"member": "GaI", "note": "Ga has a degenerate ground state, whose spin–orbit lowering (about 7 kJ/mol to first order) is treated only roughly, and may be missed in part or wholly. Every method shares that error.", "ωB97M-V": 318.1, "PBE0-D3(BJ)": 332.7, "r²SCAN-D4": 334.1, "ωB97M(2)": 332.1, "CCSD(T)": 328.8}], "agreement": {"margin": 4.0, "all methods": {"on_each_member's_sign": {"agree": 3, "disagree": 0}, "on_each_pair's_order": {"agree": 3, "disagree": 0}}, "PBE0-D3(BJ) against ωB97M-V": {"on_each_member's_sign": {"agree": 3, "disagree": 0}, "on_each_pair's_order": {"agree": 3, "disagree": 0}, "mean_difference": 16.5, "mean_absolute_difference_as_percent_of_the_mean_size": 7.5, "mean_absolute_difference_in_changes_between_members_as_percent_of_their_mean_size": 7.3}, "r²SCAN-D4 against ωB97M-V": {"on_each_member's_sign": {"agree": 3, "disagree": 0}, "on_each_pair's_order": {"agree": 3, "disagree": 0}, "mean_difference": 18.1, "mean_absolute_difference_as_percent_of_the_mean_size": 8.3, "mean_absolute_difference_in_changes_between_members_as_percent_of_their_mean_size": 12.7}, "ωB97M(2) against ωB97M-V": {"on_each_member's_sign": {"agree": 3, "disagree": 0}, "on_each_pair's_order": {"agree": 3, "disagree": 0}, "mean_difference": 14.8, "mean_absolute_difference_as_percent_of_the_mean_size": 6.8, "mean_absolute_difference_in_changes_between_members_as_percent_of_their_mean_size": 3.8}, "CCSD(T) against ωB97M-V": {"on_each_member's_sign": {"agree": 3, "disagree": 0}, "on_each_pair's_order": {"agree": 3, "disagree": 0}, "mean_difference": 10.9, "mean_absolute_difference_as_percent_of_the_mean_size": 5.0, "mean_absolute_difference_in_changes_between_members_as_percent_of_their_mean_size": 6.9}}}, {"quantity": "the length of the bond that breaks, in Å", "methods_and_checks": ["Relaxed in PBE0-D3(BJ), in the DFT code. On 33 measured gas-phase bond lengths, PBE0-D3(BJ) is off by a mean of 0.009 Å (0.5%), and passes the marks that were set beforehand."], "members": [{"member": "GaI3", "PBE0-D3(BJ)": 2.463}, {"member": "GaI2", "PBE0-D3(BJ)": 2.529}, {"member": "GaI", "PBE0-D3(BJ)": 2.59}]}]}